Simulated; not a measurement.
{"formula": "BeSn2F6", "space_group": "C2/c", "property": "effective masses", "method": {"name": "r²SCAN+rVV10 without spin–orbit coupling or phonons, as the bare bands' conductivity masses, averaged over each edge's carriers at 300 K", "program": "The DFT code and BoltzTraP2 26.3.1", "known_error": "We have no test on bands as narrow as its holes', whose masses depend strongly on the functional, and whose real carriers often hop as small polarons, while in our tests the electrons' masses of 12 semiconductors were 8% off HSE06's."}, "notes": ["The layers lie in the bc plane.", "A carrier's mass is the harmonic mean over directions.", "The distance to the next band is the least at one k-point, among the states within 0.1 eV of the edge.", "Spin–orbit coupling on its heavy atoms can change the masses markedly.", "Coordinates of k are in the reciprocal axes of the conventional cell.", "The remaining notes are on the crystal's structure and ground state.", "The gap of a halide in r²SCAN+rVV10 is typically 25 to 35% too narrow, by our tests."], "caution": "The crystal's structure or ground state is in some doubt; see the notes after the results.", "values": {"electron_mass_mₑ": 1.2, "electron_masses_by_direction_mₑ": {"at 4° from the normal to the bc plane": 0.93, "along b": 0.99, "at 4° from c": 2.7}, "electron_mass_within_layers_mₑ": 1.4, "electron_density_of_states_mass_mₑ": 2.2, "effective_density_of_conduction_states_at_300_K_per_cm3": 8.3e+19, "conduction_bottom_at": "near k = (0, 0.7, 0)", "distance_to_the_next_conduction_band_eV": 0.51, "hole_mass_mₑ": 4.0, "hole_masses_by_direction_mₑ": {"at 14° from the normal to the ab plane": 1.8, "along b": 7.6, "at 14° from a": 17}, "hole_mass_within_layers_mₑ": 5.3, "hole_density_of_states_mass_mₑ": 8.5, "effective_density_of_valence_states_at_300_K_per_cm3": 6.2e+20, "valence_top_at": "near k = (0.56, 0, −0.33)", "distance_to_the_next_valence_band_eV": 0.0}, "structure": {"cell": {"a": 12.368, "b": 6.789, "c": 8.216, "beta": 129.12}, "sites": [["Be", "4e", 0, 0.0843, 0.25], ["Sn", "8f", 0.146, 0.352, 0.7159], ["F", "8f", 0.1006, 0.2225, 0.4418], ["F", "8f", 0.0703, 0.3802, 0.9699], ["F", "8f", 0.0929, 0.0452, 0.7283]], "relaxed_in": "r²SCAN+rVV10", "starting_structure": "a calculated one from the Alexandria database"}, "ground_state": {"method": "r²SCAN+rVV10", "program": "dft", "energy_above_hull_meV_per_atom": 10, "magnetic_order": "none"}, "notes_on_the_results": {"notes": ["The remaining notes are on the crystal's structure and ground state.", "The crystal's relaxation moved far from the starting structure."]}, "run_times": {"this_property": ["r²SCAN+rVV10 single point with band energies, 5 runs (18 atoms, 45 k-points): from 9 s (bands at 68 k-points) to 22 s (bands at 320 k-points) on 16 vCPUs (Intel Xeon), summing to 87 s.", "r²SCAN+rVV10 single point with band energies (18 atoms, 45 k-points, bands at 1 k-point): 20 s on 4 vCPUs (Intel Xeon).", "BoltzTraP2, band interpolation and Boltzmann transport (18 atoms, 5 bands, 577 irreducible k-points): 9 s on 4 vCPUs (Intel Xeon).", "Together these used 25 vCPU-minutes."]}}